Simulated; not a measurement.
{"formula": "Hf3Fe2Zn", "space_group": "P4/mmm", "property": "electric field gradients and quadrupole couplings", "method": {"name": "r²SCAN", "program": "dft", "known_error": "In our tests on 74 crystals, none a known magnet or with a U, 83 quadrupole couplings lay typically 10% from the measured ones, but small ones can be far off, and in four salts with nearly degenerate d orbitals Fe's Mössbauer splittings were mostly 1.6 to 3 times too large."}, "notes": ["The gradients are for atoms at rest. Vzz is the tensor's principal value of largest size. A coupling is the size of eQVzz/h, for the isotope's tabulated quadrupole moment Q (Stone, IAEA, INDC(NDS)-0833, 2021). A site's number counts its element's sites in the structure's order.", "Spin–orbit coupling is left out, which can move the gradients at and beside Hf. In our tests it moved some heavy elements' by next to nothing, and Bi's in Bi₂Se₃ by over half.", "The gradients are those of the magnetic state, whose order, uneven filling of the orbitals or slight distortion can give a site a gradient or an asymmetry that the structure's symmetry forbids. Where it makes a site's atoms differ, the largest is given. An NQR line leaves out the hyperfine field of that order, which would split it.", "The remaining notes are on the crystal's structure and ground state.", "r²SCAN puts the magnetic metals Cr, Fe and Co too low in energy beside many of their compounds, so one that has been made can seem unstable, most of all where that element is among its competing phases.", "r²SCAN can give a metal moments that are too large, or that the real one lacks, and can choose the wrong order."], "caution": "Some of these results are doubtful; see the notes after them.", "structure": {"cell": {"a": 3.205, "c": 9.581}, "sites": [["Hf", "1a", 0, 0, 0], ["Hf", "2g", 0, 0, 0.3198], ["Fe", "2h", 0.5, 0.5, 0.1658], ["Zn", "1d", 0.5, 0.5, 0.5]], "relaxed_in": "r²SCAN", "starting_structure": "a calculated one from the Alexandria database"}, "values": {"sites": {"Hf1": {"Vzz_1e21_V_per_m2": 1.22, "asymmetry": 0.0, "isotope": "177Hf", "quadrupole_coupling_size_MHz": 99.8, "highest_NQR_line_MHz": 21.4}, "Hf2": {"Vzz_1e21_V_per_m2": 3.3, "asymmetry": 0.0, "isotope": "177Hf", "quadrupole_coupling_size_MHz": 269, "highest_NQR_line_MHz": 57.6}, "Fe": {"Vzz_1e21_V_per_m2": null}, "Zn": {"Vzz_1e21_V_per_m2": 0.44, "asymmetry": 0.0, "Vzz_axis": "along c", "isotope": "67Zn", "quadrupole_coupling_size_MHz": 1.28, "highest_NQR_line_MHz": 0.385}}}, "ground_state": {"method": "r²SCAN", "program": "dft", "energy_above_hull_meV_per_atom": 54, "magnetic_order": "antiferromagnetic", "kind_of_order_is_decided_in_this_method": false}, "notes_on_the_results": {"notes": ["In 10²¹ V/m², Vzz comes out as +0.2 (asymmetry 0.00) at Fe. That isn't given as a value, since it changes much with the k-points.", "At Hf1 and Hf2, a coarser mesh of k-points may change the gradient by up to a quarter, or by 0.04 × 10²¹ V/m² where it is small.", "The remaining notes are on the crystal's structure and ground state.", "The magnetic order is undecided, since the lowest states are too close to rank with confidence."]}, "run_times": {"this_property": ["r²SCAN single point with electric field gradients, 2 runs (12 atoms, spin-polarised): 38 s (484 k-points) and 59 s (968 k-points) on 16 vCPUs (AMD EPYC)."]}}